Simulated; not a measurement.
{"formula": "CrMnP2", "space_group": "Pmc2_1", "property": "Bader charges", "method": {"name": "r²SCAN, with Bader's analysis of the density", "program": "our DFT code", "known_error": "In our tests on over 100 crystals, our DFT code's and VASP's mean charges of an element differed by 0.01 e in the median, and by about 0.3 e at most, in perchlorates, where our DFT code's match a calculation with all the electrons."}, "notes": ["A Bader charge is not an oxidation state: in a salt it's usually smaller, and in an alloy it also counts how the atoms share the space.", "Our own script averages the atoms' charges, and gives any maximum of the density on a bond between two like atoms of a non-metal or metalloid to those atoms.", "Electrons between the atoms, as in an electride, count as an atom's unless the density has a maximum there.", "The remaining notes are on the crystal's structure and ground state.", "r²SCAN puts the magnetic metals Cr, Fe and Co too low in energy beside many of their compounds, so one that has been made can seem unstable, most of all where that element is among its competing phases.", "r²SCAN can give a metal moments that are too large, or that the real one lacks, and can choose the wrong order."], "structure": {"cell": {"a": 3.448, "b": 5.999, "c": 5.415}, "sites": [["Cr", "2a", 0, 0.037, 0], ["Mn", "2b", 0.5, 0.4525, 0.0216], ["P", "2a", 0, 0.3277, 0.3032], ["P", "2b", 0.5, 0.1755, 0.7117]], "relaxed_in": "r²SCAN", "starting_structure": "a calculated one from the Materials Project"}, "values": {"mean_charges_e": {"Cr": 1.01, "Mn": 0.87, "P": -0.94}, "mean_basin_volumes_Å3": {"Cr": 9.9, "Mn": 10.1, "P": 18.0}}, "ground_state": {"method": "r²SCAN", "program": "our DFT code", "energy_above_hull_meV_per_atom": 23, "magnetic_order": "antiferromagnetic"}, "notes_on_the_results": {"notes": ["The remaining notes are on the crystal's structure and ground state.", "Another structure of this formula, one from the Materials Project in space group Pmc2_1 too, with much the same sites, lies 17 meV per atom below the crystal."]}, "run_times": {"this_property": ["Our DFT code, r²SCAN single point with Bader charges (8 atoms, 770 k-points, spin-polarised): 69 s on 16 vCPUs (Intel Xeon)."]}}